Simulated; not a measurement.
{"formula": "TeSe2", "space_group": "P2_1", "property": "effective masses", "method": {"name": "r²SCAN+rVV10 without spin–orbit coupling or phonons, as the bare bands' conductivity masses, averaged over each edge's carriers at 300 K", "program": "The DFT code and BoltzTraP2 26.3.1", "known_error": "In our tests against HSE06 with spin–orbit coupling, r²SCAN's mean masses were 8% off for the electrons of 12 semiconductors and 13% off for the holes of nine, which were mostly too light."}, "notes": ["A carrier's mass is the harmonic mean over directions.", "The distance to the next band is the least at one k-point, among the states within 0.1 eV of the edge.", "Spin–orbit coupling on its heavy atoms can change the masses markedly.", "Coordinates of k are in the reciprocal axes of the conventional cell.", "The remaining notes are on the crystal's structure and ground state.", "Without spin–orbit coupling, a narrow gap in r²SCAN+rVV10 of a compound of Sb, Te, Hg or Tl can be too wide as well as too narrow."], "structure": {"cell": {"a": 5.245, "b": 4.15, "c": 8.799, "beta": 102.66}, "sites": [["Te", "2a", 0.0989, 0, 0.2296], ["Se", "2a", 0.2839, 0.8975, 0.8781], ["Se", "2a", 0.489, 0.391, 0.331]], "relaxed_in": "r²SCAN+rVV10", "starting_structure": "a calculated one from the Alexandria database"}, "values": {"electron_mass_mₑ": 0.49, "electron_masses_by_direction_mₑ": {"along b": 0.37, "at 8° from a": 0.5, "at 8° from the normal to the ab plane": 0.68}, "electron_density_of_states_mass_mₑ": 0.92, "effective_density_of_conduction_states_at_300_K_per_cm3": 2.2e+19, "conduction_bottom_at": "near k = (0.29, 0, −0.5)", "distance_to_the_next_conduction_band_eV": 0.4, "hole_mass_mₑ": 0.36, "hole_masses_by_direction_mₑ": {"normal to the bc plane": 0.28, "along b": 0.43, "along c": 0.43}, "hole_density_of_states_mass_mₑ": 1.2, "effective_density_of_valence_states_at_300_K_per_cm3": 3.1e+19, "valence_top_at": "near k = (0.4, 0.33, 0.35)", "distance_to_the_next_valence_band_eV": 0.0}, "ground_state": {"method": "r²SCAN+rVV10", "program": "dft", "energy_above_hull_meV_per_atom": 28, "magnetic_order": "none"}, "notes_on_the_results": {"notes": ["The remaining notes are on the crystal's structure and ground state.", "The crystal lies 28 meV per atom above another structure of this formula, one from the Materials Project in space group C2."]}, "run_times": {"this_property": ["r²SCAN+rVV10 single point with band energies, 2 runs (6 atoms, 48 k-points): 8 s (bands at 2 k-points) and 19 s (bands at 87 k-points) on 4 vCPUs (AMD EPYC).", "r²SCAN+rVV10 single point with band energies, 4 runs (6 atoms, 48 k-points): from 11 s (bands at 289 k-points) to 16 s (bands at 320 k-points) on 16 vCPUs (AMD EPYC), summing to 51 s.", "BoltzTraP2, band interpolation and Boltzmann transport (6 atoms, 4 bands, 588 irreducible k-points): 6 s on 4 vCPUs (AMD EPYC).", "Together these used 16 vCPU-minutes."]}}